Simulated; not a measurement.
{"formula": "SrMg3SiN4", "space_group": "I4_1/a", "property": "point defect", "of": {"defect": "Si vacancy"}, "method": {"name": "HSE06 supercell at one k-point, with the atoms held where r²SCAN left them after a search in PBEsol, and corrected for its size", "program": "VASP 6.6.1, with our DFT code for the band gap and the permittivities, and pydefect 0.10.1 for the correction", "known_error": "This sort of defect wasn't checked systematically, but donors' levels deeper than 0.1 eV were 0.3 eV from measured ones on average, and anion vacancies' 0.5 eV; it binds localised holes less deeply than our study in r²SCAN, by up to 2 eV in the widest gaps."}, "notes": ["Charges from +4 to −4 were calculated, in a supercell of 72 atoms whose images lie 10.6 Å apart. There, at one mean-value k-point, away from Γ, VASP relaxed 70 defect structures with PBEsol, and then, with r²SCAN, the best at each charge that the defect held. A relaxation stops, often at its first step in the second functional, once it is predicted to gain under 4 meV more in the first or 8 meV in the second, and that gain is counted. One that runs out of steps may have up to 50 meV left. The size correction (after Kumagai and Oba) uses a static permittivity of 16.7 to 17.1 by axis.", "The remaining notes are on the crystal's structure and ground state.", "The gap in r²SCAN is typically 20 to 30% too narrow, by our tests."], "caution": "Some of these results are doubtful; see the notes after them.", "structure": {"origin_choice": 2, "cell": {"a": 11.519, "c": 13.543}, "sites": [["Sr", "16f", 0.2393, 0.0113, 0.3248], ["Mg", "16f", 0.0032, 0.3898, 0.8204], ["Mg", "16f", 0.0213, 0.4104, 0.5604], ["Mg", "16f", 0.0264, 0.4044, 0.0621], ["Si", "16f", 0.0358, 0.427, 0.3064], ["N", "16f", 0.0436, 0.096, 0.4171], ["N", "16f", 0.0531, 0.0767, 0.2001], ["N", "16f", 0.0804, 0.0749, 0.6856], ["N", "16f", 0.0934, 0.086, 0.9485]], "relaxed_in": "r²SCAN", "starting_structure": "a measured one from the Crystallography Open Database"}, "values": {"host_band_gap_eV": 3.76, "stable_charges": null, "transition_levels": [{"charges": "+4/+3", "above_valence_band_eV": 0.16, "below_conduction_band_eV": 3.6}, {"charges": "+3/+2", "above_valence_band_eV": 0.98, "below_conduction_band_eV": 2.78}, {"charges": "+2/+1", "above_valence_band_eV": 1.83, "below_conduction_band_eV": 1.93}, {"charges": "+1/-2", "above_valence_band_eV": null, "below_conduction_band_eV": null}, {"charges": "-2/-3", "above_valence_band_eV": null, "below_conduction_band_eV": null}, {"charges": "-3/-4", "above_valence_band_eV": null, "below_conduction_band_eV": null}]}, "ground_state": {"method": "r²SCAN", "program": "our DFT code", "energy_above_hull_meV_per_atom": 0, "magnetic_order": "none"}, "notes_on_the_results": {"notes": ["VASP then ran HSE06 on ten of the defect's structures and on the perfect cell, with the atoms held. Those are the states that were stable in r²SCAN or might become so, and the hybrid hasn't tested any other charge. The valence-band top is the perfect cell's highest level, moved by r²SCAN's step from its k-point to the true top, and the gap of 3.8 eV is HSE06's by our DFT code.", "The study in r²SCAN has these doubts. The closed shell at a charge of 0 came out unstable beside a stable open one, from whose structure it wasn't started. So a lower form or spin of it may have been missed, and its energy and levels aren't settled. That charge may be the lowest in mid-gap, so the energy there isn't settled. By this method a hole also traps itself in the perfect crystal, by perhaps 0.16 eV, so no more than the rest of its depth binds it to the defect. The hybrid ran only on its structures, so a level beside a charge of 0 isn't settled here either.", "A hybrid can put a charge's structures and spins in another order than r²SCAN does, and tends to favour bonds between anions. So any other one that r²SCAN had relaxed was to be repeated too, if by r²SCAN's differences of energy it would come within 0.2 eV of being stable in HSE06, or within 0.8 eV where it has more such bonds than r²SCAN's choice. That added two runs, at a charge of +1 and −1, but none of them changes the stable states.", "The level (+4/+3) lies 0.16 eV above the valence-band top and 3.60 eV below the conduction-band bottom. (+3/+2) lies 0.98 eV above the valence-band top and 2.78 eV below the conduction-band bottom. (+2/+1) lies 1.83 eV above the valence-band top and 1.93 eV below the conduction-band bottom.", "At a charge of −4, its 4 nearest N (at first 1.77 Å away) move by 0.3 to 0.7 Å outwards. At a charge of −3, with one unpaired electron and 73% of the atoms' spin on one N, its 4 nearest N (at first 1.77 Å away) move by 0.2 to 0.6 Å outwards. At a charge of −2, with two unpaired electrons and 84% of the atoms' spin on three N, its 4 nearest N (at first 1.77 Å away) move by 0.1 to 0.6 Å outwards. At a charge of +1, with one unpaired electron and 66% of the atoms' spin on two Mg and five N, one N atom nearby moves 1.8 Å, into the empty site, and then has 2 N at 1.34 Å. At a charge of +2, one N atom nearby moves 2.3 Å, into the empty site, and then has 3 N at 1.35 to 1.38 Å.", "At a charge of +1, HSE06 leaves a force of 1.4 eV/Å, net of any in the perfect cell, on an atom, so that state might gain up to some tenths of an eV by relaxing.", "At a charge of −2 or above, the vacancy's holes can bond the anions around it in many ways. So further starting structures brought those anions together, or moved one towards the empty site. The most promising new structures, if any, were also relaxed in r²SCAN, and count where it finds them clearly lower. A still lower one isn't ruled out. That near the valence-band top, and at so high a charge, (+4/+3) may not lie in the gap at all, given the error of the correction for the cell's size.", "Each charge's spin was chosen at a k-point that splits degenerate levels, and in PBEsol unless another came close there, so a higher one may be the true one. At a charge of +2 it has in effect become N on Si's site beside a vacancy of N. No barrier to that change was calculated, so a plain vacancy may persist, with other levels. Only the nearest neighbours are listed, so longer bonds may be left out.", "In the study in r²SCAN, the last hole at a charge of +4 is bound hardly more deeply, if at all, than one that traps itself in the perfect crystal, which gains perhaps 0.16 eV with its self-interaction avoided. So it may belong or pass to the host, and that charge may not be stable. HSE06 often makes so wide a gap too narrow, by a few tenths of an eV or, in the widest, by over 2 eV, so levels may lie further from one edge or both than is given, and one just inside the true gap may be missed.", "Separate calculations, on this crystal or similar ones, suggest that, at a charge of −3 or −4, the vacancy may have a lower structure than this search found, in which an atom of another element has left its own site for the empty one. So the values that this is estimated to change most aren't given, and others may be off by some tenths of an eV. The other values and notes are for the structures that were found, which may persist behind a barrier that wasn't calculated."]}, "run_times": {"this_property": ["Our DFT code, r²SCAN single point (72 atoms, 16 k-points): 28 s on 4 vCPUs (Intel Xeon 6975P-C).", "Our DFT code, HSE06 single point with band energies (72 atoms, 2×2×2 k-mesh, bands at 2 k-points): 3.5 min on 32 vCPUs (AMD EPYC).", "Our DFT code, r²SCAN single point with band energies (72 atoms, 3×3×3 k-mesh, bands at 4 k-points): 13 s on 16 vCPUs (AMD EPYC).", "Our DFT code, r²SCAN DFPT Γ-point phonons, permittivity and Born charges with their ground state (72 atoms, 16 k-points, further k-points of its own for the field's response): 5.7 min on 16 vCPUs (AMD EPYC).", "pydefect, finite-size charge corrections, 89 runs: 2 to 3 s each on 4 vCPUs, summing to 3.3 min.", "Its runs, timed or not, include those on the perfect crystal, and the semilocal search for the defect's structures."]}}